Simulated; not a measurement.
{"formula": "SrHf(AsO4)2", "space_group": "P-3", "property": "spin–orbit splittings at the band edges", "method": {"name": "r²SCAN with spin–orbit coupling", "program": "dft", "known_error": "In our tests on 11 semiconductors with no atom heavier than tellurium, r²SCAN's split-off energies were typically 5% under the measured ones (in Carrier and Wei, arXiv:cond-mat/0403409), while its gaps are usually too narrow, and its spin splittings have had only one test against measurement (Sakano et al., arXiv:1205.3005)."}, "notes": ["The bands, and so the gap, were made self-consistent with spin–orbit coupling, with no atom moved.", "The crystal has an inversion, which with time reversal keeps every level twofold, so no band's spins are split.", "Coordinates of k are in the reciprocal axes of the conventional cell.", "The remaining notes are on the crystal's structure and ground state.", "The gap in r²SCAN is typically 20 to 30% too narrow, by our tests."], "values": {"r²SCAN_gap_without_the_coupling_eV": 4.64, "r²SCAN_gap_with_the_coupling_eV": 4.63, "valence_top_at": "near k = (0.33, 0.33, 0.04)", "conduction_bottom_at": "Γ", "valence_spin_splitting_meV": 0, "valence_spin_splitting_coefficient_α_eV_Å": 0, "conduction_spin_splitting_meV": 0, "conduction_spin_splitting_coefficient_α_eV_Å": 0}, "structure": {"cell": {"a": 5.425, "c": 7.068}, "sites": [["Sr", "1a", 0, 0, 0], ["Hf", "1b", 0, 0, 0.5], ["As", "2d", "1/3", "2/3", 0.2293], ["O", "2d", "1/3", "2/3", 0.9962], ["O", "6g", 0.1313, 0.3327, 0.314]], "relaxed_in": "r²SCAN", "starting_structure": "a calculated one from the Alexandria database"}, "ground_state": {"method": "r²SCAN", "program": "dft", "energy_above_hull_meV_per_atom": 40, "magnetic_order": "none"}, "notes_on_the_results": {"notes": ["Without the coupling, neither edge is a threefold level that lies clear of the other bands, so no split-off energy is given."]}, "run_times": {"this_property": ["r²SCAN+SOC single point with band energies (12 atoms, 72 k-points, with a search for the band edges over many further k-points): 10 s on 16 vCPUs (AMD EPYC)."]}}